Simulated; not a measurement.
{"formula": "Hf2RuRh", "space_group": "Fm-3m", "property": "orbital make-up of the electronic states", "method": {"name": "r²SCAN, with Löwdin's projections of the states", "program": "our DFT code", "known_error": "In our tests on 61 crystals, our DFT code and VASP agreed within 0.05 eV on a centre and 1 point on a share nine times in ten, but another choice of orbitals often changes a share by 10 to 60% of itself, and typically moves a centre by 0.1 eV, or by 0.3 for an early metal's d and 0.7 for a metal's p."}, "notes": ["Our DFT code projects the states on free atoms' orbitals, made orthogonal by Löwdin's method, and our own script averages over energy, so counts and shares are approximate.", "A shell's centre is the mean energy of the middle 80% of its filled states, over all its element's atoms, and its marks are the means around their 10% and 90% points. Its count includes its share of the bonds, so a formally empty shell has one too.", "Energies are from the Fermi level, and states are counted down to −12 eV, or −17 for Hf 5d. A shell may have gaps between its marks, so its centre is a mean and needn't be a level. Weight in a distant band can pull a mark far out, and the centre too.", "Densities of states are of both spins, and are converged to about 5%, except beside narrow peaks and in dips. Those at the Fermi level are averaged over about 0.1 eV, so beside a steep edge they take in its tail.", "The rest of the states lies in shells that aren't named, such as most elements' outer s, or in no orbital, as between the atoms. Most metals' empty p shells aren't projected on, so their neighbours' counts and shares take in part of that weight.", "These states are calculated without spin–orbit coupling, which would split Hf 5d."], "values": {"filled_shells": {"Hf 5d": {"electrons_per_atom": 2.8, "centre_eV": -3.36, "lower_mark_eV": -5.1, "upper_mark_eV": -1.0}, "Ru 4d": {"electrons_per_atom": 7.4, "centre_eV": -3.04, "lower_mark_eV": -4.8, "upper_mark_eV": -1.8}, "Rh 4d": {"electrons_per_atom": 8.3, "centre_eV": -3.6, "lower_mark_eV": -5.0, "upper_mark_eV": -1.8}}, "states_at_the_fermi_level_per_eV_per_atom": 0.74, "mean_states_per_eV_per_atom_in_ranges_from_the_fermi_level": {"−1.5 to 0 eV": 0.33, "−0.3 to 0 eV": 0.64, "0 to 0.3 eV": 0.81, "0 to 1.5 eV": 1.03}, "shares_at_the_fermi_level_percent": {"Hf 5d": 39, "Rh 4d": 31, "Ru 4d": 18, "the rest": 12}, "states_at_the_fermi_level_per_eV_per_atom_of_its_element": {"Hf 5d": 0.58, "Ru 4d": 0.54, "Rh 4d": 0.91}}, "structure": {"cell": {"a": 6.481}, "sites": [["Hf", "8c", 0.25, 0.25, 0.25], ["Ru", "4a", 0, 0, 0], ["Rh", "4b", 0.5, 0.5, 0.5]], "relaxed_in": "r²SCAN", "starting_structure": "a calculated one from the Materials Project"}, "ground_state": {"method": "r²SCAN", "program": "our DFT code", "energy_above_hull_meV_per_atom": 54, "magnetic_order": "none"}, "notes_on_the_results": {"notes": ["Within 1.5 eV of the Fermi level the density of states, per eV and atom and averaged over about 0.1 eV, is highest (1.41) at +1.30 eV. Within 1.5 eV of the Fermi level it is lowest (0.16) at −0.85 eV."]}, "run_times": {"this_property": ["Our DFT code, r²SCAN single point with density of states (4 atoms, 10×10×10 k-mesh, 18×18×18 k-mesh for the density of states): 45 s on 4 vCPUs (Intel Xeon)."]}}